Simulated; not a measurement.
{"formula": "NiMnIn2O6", "space_group": "P2_1/c", "property": "infrared spectrum", "method": {"name": "r²SCAN+U (U = 2.4 eV on Ni and 1.7 eV on Mn), from the harmonic vibrations at Γ and the Born charges, with those charges from Berry phases, and with the electronic permittivity in PBEsol+U (U = 3.9 eV on Mn and 6.2 eV on Ni)", "program": "dft", "known_error": "In our tests of r²SCAN on 200 measured infrared and Raman lines of 41 crystals, half of the frequencies were within 1.6% and nine in ten within 7%, soft ones worst, but no intensity was compared with a measurement; none of those tests was on a magnet."}, "notes": ["By symmetry, the optical modes are 12Ag + 12Bg, seen in Raman spectra alone; and 17Au + 16Bu, seen in infrared spectra alone.", "Only a few kinds of bond are examined in naming a mode's motion, so it may also stretch others.", "The lines are at their harmonic, transverse frequencies. Stability away from Γ wasn't calculated. Intensities are areas, averaged over directions and for a mole of the formula as it's written. A relative one has the largest as 100, and is null where symmetry forbids the line. Brackets give the direction of the field that is absorbed. Only the main shares of the kinetic energy are given.", "The remaining notes are on the crystal's structure and ground state.", "In our tests on oxides, the gap in r²SCAN with a U missed measured ones by 0.5 eV on average, and was about as often too wide as too narrow.", "r²SCAN+U can choose the wrong magnetic order, or give one to a crystal that really has none."], "caution": "Some of these results are doubtful; see the notes after them.", "structure": {"cell": {"a": 5.139, "b": 5.352, "c": 9.136, "beta": 124.02}, "sites": [["Ni", "2a", 0, 0, 0], ["Mn", "2d", 0.5, 0, 0.5], ["In", "4e", 0.2246, 0.0631, 0.7472], ["O", "4e", 0.1406, 0.1896, 0.4377], ["O", "4e", 0.2448, 0.7062, 0.4281], ["O", "4e", 0.3882, 0.0577, 0.2621]], "relaxed_in": "r²SCAN+U (U = 2.4 eV on Ni and 1.7 eV on Mn)", "starting_structure": "a calculated one from the Materials Project"}, "values": {"infrared_active_lines": 33, "strongest_line_cm-1": 446, "its_intensity_km_per_mol": 1468, "total_intensity_km_per_mol": 8130, "highest_polar_longitudinal_frequency_cm-1": 677, "lines": [{"frequency_cm-1": 83, "symmetry": "Au (∥ b)", "relative_intensity": 0, "raman_active": false, "kinetic_energy": "In 75%, O 16%"}, {"frequency_cm-1": 92, "symmetry": "Bu (⊥ b)", "relative_intensity": 30, "raman_active": false, "kinetic_energy": "O 60%, In 20%"}, {"frequency_cm-1": 102, "symmetry": "Ag", "relative_intensity": null, "raman_active": true, "kinetic_energy": "In 85%"}, {"frequency_cm-1": 117, "symmetry": "Bg", "relative_intensity": null, "raman_active": true, "kinetic_energy": "In 78%, O 22%"}, {"frequency_cm-1": 128, "symmetry": "Ag", "relative_intensity": null, "raman_active": true, "kinetic_energy": "In 96%"}, {"frequency_cm-1": 128, "symmetry": "Au (∥ b)", "relative_intensity": 2, "raman_active": false, "kinetic_energy": "In 77%"}, {"frequency_cm-1": 144, "symmetry": "Bg", "relative_intensity": null, "raman_active": true, "kinetic_energy": "In 80%, O 20%"}, {"frequency_cm-1": 152, "symmetry": "Bu (⊥ b)", "relative_intensity": 0, "raman_active": false, "kinetic_energy": "In 78%"}, {"frequency_cm-1": 155, "symmetry": "Ag", "relative_intensity": null, "raman_active": true, "kinetic_energy": "In 69%, O 31%"}, {"frequency_cm-1": 168, "symmetry": "Au (∥ b)", "relative_intensity": 0, "raman_active": false, "kinetic_energy": "Ni 46%, O 24%, In 18%"}, {"frequency_cm-1": 184, "symmetry": "Bu (⊥ b)", "relative_intensity": 3, "raman_active": false, "kinetic_energy": "Ni 58%, In 20%"}, {"frequency_cm-1": 198, "symmetry": "Bu (⊥ b)", "relative_intensity": 17, "raman_active": false, "kinetic_energy": "In 40%, Ni 32%, O 19%"}, {"frequency_cm-1": 200, "symmetry": "Bg", "relative_intensity": null, "raman_active": true, "kinetic_energy": "In 97%"}, {"frequency_cm-1": 201, "symmetry": "Au (∥ b)", "relative_intensity": 0, "raman_active": false, "kinetic_energy": "Ni 62%, O 20%"}, {"frequency_cm-1": 218, "symmetry": "Au (∥ b)", "relative_intensity": 5, "raman_active": false, "kinetic_energy": "Ni 46%, In 31%"}, {"frequency_cm-1": 222, "symmetry": "Bg", "relative_intensity": null, "raman_active": true, "kinetic_energy": "O 73%, In 27%"}, {"frequency_cm-1": 244, "symmetry": "Au (∥ b)", "relative_intensity": 7, "raman_active": false, "kinetic_energy": "O 50%, Ni 30%"}, {"frequency_cm-1": 245, "symmetry": "Bu (⊥ b)", "relative_intensity": 28, "raman_active": false, "kinetic_energy": "Ni 58%, O 21%, Mn 17%"}, {"frequency_cm-1": 257, "symmetry": "Ag", "relative_intensity": null, "raman_active": true, "kinetic_energy": "O 74%, In 26%"}, {"frequency_cm-1": 257, "symmetry": "Au (∥ b)", "relative_intensity": 0, "raman_active": false, "kinetic_energy": "O 49%, Mn 37%"}, {"frequency_cm-1": 283, "symmetry": "Ag", "relative_intensity": null, "raman_active": true, "kinetic_energy": "O 84%, In 16%"}, {"frequency_cm-1": 291, "symmetry": "Bu (⊥ b)", "relative_intensity": 27, "raman_active": false, "kinetic_energy": "Ni 52%, O 36%"}, {"frequency_cm-1": 298, "symmetry": "Bu (⊥ b)", "relative_intensity": 1, "raman_active": false, "kinetic_energy": "Ni 35%, Mn 33%, O 22%"}, {"frequency_cm-1": 308, "symmetry": "Au (∥ b)", "relative_intensity": 19, "raman_active": false, "kinetic_energy": "Ni 43%, Mn 30%, O 24%"}, {"frequency_cm-1": 332, "symmetry": "Au (∥ b)", "relative_intensity": 0, "raman_active": false, "kinetic_energy": "O 51%, Mn 24%"}, {"frequency_cm-1": 338, "symmetry": "Bg", "relative_intensity": null, "raman_active": true, "kinetic_energy": "O 98%"}, {"frequency_cm-1": 349, "symmetry": "Au (∥ b)", "relative_intensity": 0, "raman_active": false, "kinetic_energy": "O 55%, Mn 28%"}, {"frequency_cm-1": 354, "symmetry": "Ag", "relative_intensity": null, "raman_active": true, "kinetic_energy": "O 98%"}, {"frequency_cm-1": 357, "symmetry": "Bg", "relative_intensity": null, "raman_active": true, "kinetic_energy": "O 94%"}, {"frequency_cm-1": 363, "symmetry": "Bu (⊥ b)", "relative_intensity": 3, "raman_active": false, "kinetic_energy": "O 65%, Mn 27%"}, {"frequency_cm-1": 381, "symmetry": "Bu (⊥ b)", "relative_intensity": 0, "raman_active": false, "kinetic_energy": "Mn 48%, O 35%"}, {"frequency_cm-1": 400, "symmetry": "Au (∥ b)", "relative_intensity": 18, "raman_active": false, "kinetic_energy": "O 69%, Mn 25%"}, {"frequency_cm-1": 431, "symmetry": "Bu (⊥ b)", "relative_intensity": 25, "raman_active": false, "kinetic_energy": "O 79%, Mn 17%"}, {"frequency_cm-1": 437, "symmetry": "Bg", "relative_intensity": null, "raman_active": true, "kinetic_energy": "O 96%"}, {"frequency_cm-1": 446, "symmetry": "Bu (⊥ b)", "relative_intensity": 100, "raman_active": false, "kinetic_energy": "O 62%, Mn 35%", "motion": "stretches Mn–O"}, {"frequency_cm-1": 456, "symmetry": "Au (∥ b)", "relative_intensity": 23, "raman_active": false, "kinetic_energy": "O 72%, Mn 24%"}, {"frequency_cm-1": 457, "symmetry": "Ag", "relative_intensity": null, "raman_active": true, "kinetic_energy": "O 100%", "motion": "stretches Ni–O and Mn–O"}, {"frequency_cm-1": 477, "symmetry": "Ag", "relative_intensity": null, "raman_active": true, "kinetic_energy": "O 98%"}, {"frequency_cm-1": 484, "symmetry": "Au (∥ b)", "relative_intensity": 11, "raman_active": false, "kinetic_energy": "O 88%", "motion": "stretches Mn–O and Ni–O"}, {"frequency_cm-1": 494, "symmetry": "Bu (⊥ b)", "relative_intensity": 50, "raman_active": false, "kinetic_energy": "O 79%, Mn 15%", "motion": "stretches Ni–O"}, {"frequency_cm-1": 498, "symmetry": "Bg", "relative_intensity": null, "raman_active": true, "kinetic_energy": "O 100%", "motion": "stretches Ni–O"}, {"frequency_cm-1": 504, "symmetry": "Ag", "relative_intensity": null, "raman_active": true, "kinetic_energy": "O 98%"}, {"frequency_cm-1": 509, "symmetry": "Au (∥ b)", "relative_intensity": 56, "raman_active": false, "kinetic_energy": "O 82%, Mn 16%", "motion": "stretches Mn–O"}, {"frequency_cm-1": 514, "symmetry": "Bu (⊥ b)", "relative_intensity": 22, "raman_active": false, "kinetic_energy": "O 96%", "motion": "stretches Mn–O"}, {"frequency_cm-1": 519, "symmetry": "Ag", "relative_intensity": null, "raman_active": true, "kinetic_energy": "O 99%"}, {"frequency_cm-1": 557, "symmetry": "Bg", "relative_intensity": null, "raman_active": true, "kinetic_energy": "O 97%"}, {"frequency_cm-1": 562, "symmetry": "Ag", "relative_intensity": null, "raman_active": true, "kinetic_energy": "O 99%"}, {"frequency_cm-1": 564, "symmetry": "Bg", "relative_intensity": null, "raman_active": true, "kinetic_energy": "O 97%", "motion": "stretches Ni–O and Mn–O"}, {"frequency_cm-1": 564, "symmetry": "Bu (⊥ b)", "relative_intensity": 2, "raman_active": false, "kinetic_energy": "O 88%", "motion": "stretches Mn–O"}, {"frequency_cm-1": 570, "symmetry": "Bu (⊥ b)", "relative_intensity": 20, "raman_active": false, "kinetic_energy": "O 89%"}, {"frequency_cm-1": 571, "symmetry": "Au (∥ b)", "relative_intensity": 34, "raman_active": false, "kinetic_energy": "O 91%", "motion": "stretches Mn–O and Ni–O"}, {"frequency_cm-1": 572, "symmetry": "Au (∥ b)", "relative_intensity": 17, "raman_active": false, "kinetic_energy": "O 82%, Mn 15%"}, {"frequency_cm-1": 575, "symmetry": "Bg", "relative_intensity": null, "raman_active": true, "kinetic_energy": "O 100%"}, {"frequency_cm-1": 611, "symmetry": "Bu (⊥ b)", "relative_intensity": 29, "raman_active": false, "kinetic_energy": "O 92%", "motion": "stretches Mn–O and Ni–O"}, {"frequency_cm-1": 618, "symmetry": "Au (∥ b)", "relative_intensity": 0, "raman_active": false, "kinetic_energy": "O 83%, Mn 16%", "motion": "stretches Mn–O"}, {"frequency_cm-1": 635, "symmetry": "Ag", "relative_intensity": null, "raman_active": true, "kinetic_energy": "O 100%", "motion": "stretches Mn–O and Ni–O"}, {"frequency_cm-1": 643, "symmetry": "Bg", "relative_intensity": null, "raman_active": true, "kinetic_energy": "O 100%", "motion": "stretches Mn–O and Ni–O"}]}, "ground_state": {"method": "r²SCAN+U", "program": "dft", "energy_above_hull_meV_per_atom": 43, "magnetic_order": "ferromagnetic"}, "notes_on_the_results": {"notes": ["HSE06 gave no electronic permittivity. The response to a field didn't converge with the k-points of our usual mesh, and no finer one was run. So PBEsol stood in for HSE06, with a U of 3.9 eV on Mn and 6.2 eV on Ni. In our tests PBEsol+U's value was 8 to 34% above HSE06's in seven magnets, and 81% in one with a narrow gap, so it doesn't compare well with another crystal's in HSE06.", "The Born charges, as means over directions and each element's atoms, are 2.30 for Ni, 4.10 for Mn, 3.60 for In and −2.27 for O. A line's dipole needn't follow from the mean Born charges, since their principal values run from −3.55 to −1.45 for O."]}, "run_times": {"this_property": ["r²SCAN+U finite-difference Γ-point phonons with their ground state (20 atoms, 72 k-points, spin-polarised): 14 min on 16 vCPUs (AMD EPYC).", "r²SCAN+U single point with Berry-phase polarisation, 31 runs (20 atoms, 144 k-points, spin-polarised): 74 s to 4.1 min each on 16 vCPUs (AMD EPYC), summing to 71 min.", "HSE06 single point (20 atoms, 24 k-points, spin-polarised): 39 s on 16 vCPUs (AMD EPYC).", "HSE06 DFPT permittivity and Born charges with their ground state (20 atoms, 24 k-points, spin-polarised): 21 min on 32 vCPUs (AMD EPYC).", "PBEsol+U single point (20 atoms, 54 k-points, spin-polarised): 14 s on 4 vCPUs (Intel Xeon 6975P-C).", "PBEsol+U single point (20 atoms, 200 k-points, spin-polarised): 9 s on 16 vCPUs (AMD EPYC).", "PBEsol+U single point with band energies, 3 runs (20 atoms, 200 k-points, spin-polarised): from 12 s (bands at 10 k-points) to 21 s (bands at 105 k-points) on 16 vCPUs (AMD EPYC), summing to 48 s.", "PBEsol+U DFPT permittivity and Born charges with their ground state, 2 runs (20 atoms, spin-polarised): 80 s (24 k-points) and 4.1 min (72 k-points, 384-point k-mesh for the field's response in a reduced basis) on 16 vCPUs (AMD EPYC).", "Together these used 36 vCPU-hours."]}}